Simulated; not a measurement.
{"formula": "Zr5Pb3Se", "space_group": "P6_3/mcm", "property": "surface energy and work function", "of": {"face": "(1 0 -1 0)", "termination": "Pb, with Zr at 0.47 Å beneath it as cut"}, "method": {"name": "r²SCAN on a slab", "program": "dft", "known_error": "In our r²SCAN tests, work functions were 0.2 eV too low on average and up to 0.7 (37 faces of 16 crystals), and five elements' mean surface energies within 21% of measurement; compounds' are untested."}, "notes": ["The surface stress is rough: in our test on one face of a metal, it went from 0.8 to 1.9 N/m with the mesh and the thickness.", "The cut breaks 22.5 Zr–Pb (3.00 to 3.08 Å) and 15.0 Zr–Zr (3.61 Å) bonds per nm², besides 7.5 Pb–Pb (3.57 Å) contacts, for the two new faces together.", "The slab is bare and stoichiometric. A learned potential (PET-OMat) chose its cut and starting positions, from which r²SCAN relaxed it. A reconstruction may have been missed, and no other thickness was tried.", "The values leave out spin–orbit coupling."], "values": {"surface_energy_J_per_m2": 1.45, "work_function_eV": 4.32, "tensile_surface_stress_averaged_over_directions_N_per_m": 2.7, "outer_atoms_move_out_from_slab_middle_A": {"Pb": 0.14}}, "structure": {"cell": {"a": 8.714, "c": 6.119}, "sites": [["Zr", "4d", "1/3", "2/3", 0], ["Zr", "6g", 0.261, 0, 0.25], ["Pb", "6g", 0.605, 0, 0.25], ["Se", "2b", 0, 0, 0]], "relaxed_in": "r²SCAN", "starting_structure": "a calculated one from the Open Quantum Materials Database", "slab": {"atoms": 36, "thickness_A": 15.1, "surface_cell": {"a": 6.12, "b": 8.71, "gamma": 90.0}}}, "ground_state": {"method": "r²SCAN", "program": "dft", "energy_above_hull_meV_per_atom": 0, "magnetic_order": "none"}, "notes_on_the_results": {"notes": ["Another cut of this face gives 1.43 J/m², as the mean of its two sides."]}, "run_times": {"this_property": ["The learned potential PET-OMat, first guess at the structure, which DFT may not use (18 atoms): 12 s on 4 vCPUs (Intel Xeon).", "The learned potential PET-OMat, screening and relaxations of candidate slabs, 4 runs: from 47 s (at most 112 atoms, 1 face) to 3.4 min (at most 112 atoms, 11 faces) on 16 vCPUs, summing to 6.0 min.", "r²SCAN relaxation in a fixed cell, 5 runs (cell with vacuum): from 32 s (36 atoms, 25 k-points, 4 steps) to 2.4 min (90 atoms, 12 k-points, 6 steps) on 16 vCPUs (AMD EPYC), summing to 7.2 min.", "r²SCAN single point, 9 runs: from 16 s (18 atoms, 539 k-points) to 3.5 min (90 atoms, 24 k-points, cell with vacuum) on 16 vCPUs (AMD EPYC), summing to 12 min.", "Together these used 6.7 vCPU-hours.", "These runs were for 5 cuts of its faces together."]}}